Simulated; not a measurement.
{"formula": "ZrNb3Zn8", "space_group": "P3m1", "property": "orbital make-up of the electronic states", "method": {"name": "r²SCAN, with Löwdin's projections of the states", "program": "our DFT code", "known_error": "In our tests on 61 crystals, our DFT code and VASP agreed within 0.05 eV on a centre and 1 point on a share nine times in ten, but another choice of orbitals often changes a share by 10 to 60% of itself, and typically moves a centre by 0.1 eV, or by 0.3 for an early metal's d and 0.7 for a metal's p."}, "notes": ["Our DFT code projects the states on free atoms' orbitals, made orthogonal by Löwdin's method, and our own script averages over energy, so counts and shares are approximate.", "A shell's centre is the mean energy of the middle 80% of its filled states, over all its element's atoms, and its marks are the means around their 10% and 90% points. Its count includes its share of the bonds, so a formally empty shell has one too.", "In our tests against measurement (in arXiv:1505.05245 and arXiv:2007.11150), r²SCAN put the d states of Zn and Cd 1.6 to 3.2 eV too high.", "Energies are from the Fermi level, and states are counted down to −17 eV. A shell may have gaps between its marks, so its centre is a mean and needn't be a level. Weight in a distant band can pull a mark far out, and the centre too.", "Densities of states are of both spins, and are converged to about 5%, except beside narrow peaks and in dips. Those at the Fermi level are averaged over about 0.1 eV, so beside a steep edge they take in its tail.", "The rest of the states lies in shells that aren't named, such as most elements' outer s, or in no orbital, as between the atoms. Most metals' empty p shells aren't projected on, so their neighbours' counts and shares take in part of that weight.", "The remaining notes are on the crystal's structure and ground state.", "r²SCAN can give a metal moments that are too large, or that the real one lacks, and can choose the wrong order."], "values": {"filled_shells": {"Zr 4d": {"electrons_per_atom": 3.6, "centre_eV": -1.67, "lower_mark_eV": -5.6, "upper_mark_eV": -0.3}, "Nb 4d": {"electrons_per_atom": 4.8, "centre_eV": -1.44, "lower_mark_eV": -5.0, "upper_mark_eV": -0.3}, "Zn 3d": {"electrons_per_atom": 9.9, "centre_eV": -7.32, "lower_mark_eV": -8.0, "upper_mark_eV": -6.7}}, "states_at_the_fermi_level_per_eV_per_atom": 0.47, "mean_states_per_eV_per_atom_in_ranges_from_the_fermi_level": {"−1.5 to 0 eV": 0.82, "−0.3 to 0 eV": 0.62, "0 to 0.3 eV": 0.39, "0 to 1.5 eV": 0.35}, "shares_at_the_fermi_level_percent": {"Nb 4d": 55, "Zr 4d": 20, "Zn 3d": 2, "the rest": 23}, "states_at_the_fermi_level_per_eV_per_atom_of_its_element": {"Zr 4d": 1.12, "Nb 4d": 1.05, "Zn 3d": 0.014}}, "structure": {"cell": {"a": 5.077, "c": 8.173}, "sites": [["Zr", "1a", 0, 0, 0], ["Nb", "1a", 0, 0, 0.3679], ["Nb", "1b", "1/3", "2/3", 0.5013], ["Nb", "1b", "1/3", "2/3", 0.8591], ["Zn", "1c", "2/3", "1/3", 0.4322], ["Zn", "1c", "2/3", "1/3", 0.9309], ["Zn", "3d", 0.4942, 0.5058, 0.1874], ["Zn", "3d", 0.8386, 0.1614, 0.6778]], "relaxed_in": "r²SCAN", "starting_structure": "a calculated one from the Alexandria database"}, "ground_state": {"method": "r²SCAN", "program": "our DFT code", "energy_above_hull_meV_per_atom": 24, "magnetic_order": "antiferromagnetic"}, "notes_on_the_results": {"notes": ["Within 1.5 eV of the Fermi level the density of states, per eV and atom and averaged over about 0.1 eV, is highest (1.23) at −0.65 eV. It stays above half of that from −1.48 to −0.18 eV. Within 1.5 eV of the Fermi level it is lowest (0.23) at +1.20 eV."]}, "run_times": {"this_property": ["Our DFT code, r²SCAN single point with density of states, 2 runs (24 atoms, 900-point k-mesh for the density of states, spin-polarised): 4.8 min (192 k-points) and 5.0 min (576 k-points) on 16 vCPUs (AMD EPYC)."]}}